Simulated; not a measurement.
{"material": "A free film of brookite (Pbca) TiO2 with (100) faces, 6 layers of cations thick, at its crystal's own lattice, with 4 × (H2O taken up) on each face of the cell", "series": ["A free film of brookite (Pbca) TiO2 with (100) faces, 6 layers of cations thick, at its crystal's own lattice, with both faces ended alike. What changes is the ending.", "A free film of brookite (Pbca) TiO2 with (100) faces, 6 layers of cations thick, at its crystal's own lattice, with n × (H2O taken up) on each face of the cell. What changes is the number n."], "method": "Plane-wave PAW DFT in VASP 6.6.1, with static nuclei and a 600 eV cutoff, on a neutral periodic film of Ti12O32H16 with 14 Å of vacuum and a dipole correction. It was cut from the crystal's r²SCAN+rVV10 structure (indexed on a cell of 9.167, 5.441 and 5.123 Å at 90.0°, 90.0° and 90.0°), with a face of 5.123 × 5.441 Å at 90.0°. Energies are on a 2×2 k-mesh that is shifted off Γ. Levels are on a 2×2 one with Γ, which can miss a band's edge, and so are HSE06's energies, as differences from r²SCAN+rVV10's. One-shot HSE06 is HSE06's energy and levels on r²SCAN+rVV10's orbitals, without self-consistency. There is no vibrational energy, substrate or electrode. The learned potential PET-MAD, with an electrostatic term of ours, relaxed 1852 arrangements of a face on 3 cuts of the crystal, with the inside held, and then 80 whole films. With its steps, r²SCAN+rVV10 relaxed 7 structures, and this is the lowest that keeps the phase. The others ended +0.06, +0.11, +0.12, +0.12, +0.17 and +0.19 eV from it. No larger cell was searched, and no other phase unless the film fell into it. Every atom was free, with no symmetry. The other functionals' values are single points on that structure and on its crystal's. By our own marks, a film keeps its phase if at most a twentieth of its middle layers' bonds break, as few are new, and as vectors they lie within 0.35 Å of the crystal's on average. A bond that moves by over 1.2 Å counts as broken.", "known_errors": ["r²SCAN+rVV10's adsorption energies of water, with no vibrations, against 10 heats measured on oxides' powders: 39% off on average (our mark is 25%), and 10 are too large in size; the changes between them are 59% off (mark 50%), and 26 of 33 go the right way. This missed our marks.", "r²SCAN+rVV10's adsorption energies of water and ammonia, with no vibrations, against 6 from thermal desorption off single faces of TiO2 and MgO: 24% off on average (our mark is 25%), and 5 are too large in size; the changes between them are 40% off (mark 50%), and 6 of 6 go the right way. This met our marks.", "r²SCAN+rVV10's surface energies with water, against 7 measured on powders: 62% off on average (our mark is 25%), and 0 are too large in size; the changes between them are 92% off (mark 50%), and 13 of 17 go the right way. This missed our marks.", "The crystals' ionisation energies in HSE06, one-shot or self-consistent, against 9 from photoemission on oxides and GaN: 7% off on average (our mark is 10%), and 3 are too large in size; the changes between them are 71% off (mark 50%), and 24 of 27 go the right way. This missed our marks.", "A search with twice the effort, from another seed, found a lower form, by over 0.02 J/m², in 3 of 34 films with an ending or moved ions that keep their phase. The largest gain was 0.09 J/m², or 8% of their mean surface energy.", "The records give the forms so found, but a film with no such start may have missed as much.", "With hydrogen on the faces, the levels depend on which of several nearly tied arrangements is lowest. In 33 of our first 94 watered films with several forms, those within 0.1 eV of each other differed by over 0.5 eV in the vacuum's step, and by up to 1.9 eV, or 30% of an ionisation energy.", "In PBEsol, Quantum ESPRESSO's energies for each area differ from VASP's by 1.1% on average, in 82 of our bare films.", "On average over the 83 of our bare TiO2 films that had both, one-shot HSE06 differs from self-consistent HSE06 by 1.2% in the energy for each area, -0.04 eV (-0.4%) in the ionisation energy and +0.40 eV (+10.1%) in the gap.", "All these functionals put the anatase, brookite and α-PbO₂-type crystals under rutile, but calorimetry has the first two 27 and 7 meV per cation over it (Ranade et al., 2002), so comparisons of TiO2's phases are biased against rutile."], "doubts": ["Some of these results are doubtful; see the notes after them."], "thickness_at_the_crystal's_density_nm": 1.38, "r²SCAN+rVV10_phase": "Of the 36 bonds that its middle has as cut, it has broken 0, and it has made 0 new. As vectors they lie 0.04 Å from the crystal's. The coordination there is 5.8. So it keeps its phase.", "energies": {"about": "The film's energy over that of its crystal and the gases, for the area of its two faces, so it's their mean. The cell takes up 8 H2O, as free molecules at 0 K.", "surface_energy_J_per_m2": {"r²SCAN+rVV10": -1.039, "r²SCAN": -0.946, "PBEsol": -1.116, "LDA": -1.771, "one-shot HSE06": -0.731, "HSE06": -0.741}, "the_compound's_usual_phase": "rutile (P4₂/mnm)", "the_film's_energy_over_that_phase's_crystal_and_the_gases_meV_per_cation": {"r²SCAN+rVV10": -317.1, "r²SCAN": -303.0, "PBEsol": -365.6, "LDA": -545.2, "one-shot HSE06": -254.7, "HSE06": -256.7}, "its_own_crystal's_part_of_that_meV_per_cation": {"r²SCAN+rVV10": -15.8, "r²SCAN": -28.7, "PBEsol": -41.9, "LDA": -31.7, "one-shot HSE06": -42.7, "HSE06": -41.7}, "coverage": "14.35 × (H2O taken up) per nm²", "energy_of_the_change_from_the_bare_film_eV": {"for": "each (H2O taken up)", "r²SCAN+rVV10": -1.049, "r²SCAN": -0.913, "PBEsol": -0.924, "LDA": -1.297, "one-shot HSE06": -0.742, "HSE06": -0.75, "methods_agree_on_the_sign": "yes"}}, "r²SCAN+rVV10_stress": {"about": "The film's stress beyond its crystal's, as the mean of its two faces. It's positive where a face would shrink, and x is along the cell's first axis.", "surface_stress_N_per_m": {"xx": -3.62, "yy": -0.08, "xy": 0.0}}, "levels_eV": {"the_top's_vacuum_over_the_bottom's": {"r²SCAN+rVV10": 0.01, "r²SCAN": 0.01, "PBEsol": 0.01, "LDA": 0.01, "HSE06": 0.01}, "about_the_edges": "Against the vacuum beside each face. The film's own edges are its last filled and first empty levels, wherever in the film they lie. The crystal's edges are those of the bulk, placed by the mean potential at the middle layers' cations, so they leave out surface states and confinement.", "the_film's_own_edges": {"r²SCAN+rVV10": {"top": {"ionisation_energy": 6.71, "electron_affinity": 4.0}, "bottom": {"ionisation_energy": 6.7, "electron_affinity": 3.99}, "gap": 2.71}, "one-shot HSE06": {"top": {"ionisation_energy": 7.41, "electron_affinity": 3.16}, "bottom": {"ionisation_energy": 7.4, "electron_affinity": 3.14}, "gap": 4.25}, "HSE06": {"top": {"ionisation_energy": 7.47, "electron_affinity": 3.6}, "bottom": {"ionisation_energy": 7.45, "electron_affinity": 3.59}, "gap": 3.87}}, "the_crystal's_edges": {"r²SCAN+rVV10": {"top": {"ionisation_energy": 6.63, "electron_affinity": 3.92}, "bottom": {"ionisation_energy": 6.62, "electron_affinity": 3.9}, "gap": 2.72}, "one-shot HSE06": {"top": {"ionisation_energy": 7.34, "electron_affinity": 3.09}, "bottom": {"ionisation_energy": 7.32, "electron_affinity": 3.08}, "gap": 4.25}, "HSE06": {"top": {"ionisation_energy": 7.39, "electron_affinity": 3.53}, "bottom": {"ionisation_energy": 7.38, "electron_affinity": 3.51}, "gap": 3.86}}, "change_in_the_crystal's_ionisation_energy_from_the_bare_film_as_the_faces'_mean": {"r²SCAN+rVV10": -1.38, "one-shot HSE06": -1.39, "HSE06": -1.39, "methods_agree_on_the_sign": "yes"}}, "r²SCAN+rVV10_structure": {"about": "Coordinations are Hoppe's effective ones, with their weighted bond lengths. An anion's charge is Bader's, with its hydrogens'. A face's anions are those down to 1.2 Å under its outer layer of cations.", "space_group_within_0.05_A": "P2_1/c", "its_cut_leaves_two_like_faces": true, "the_crystal": {"coordination": 5.8, "bond_A": 1.943, "bader_charge_e": 2.35, "anions": ["16 O on 3 cations at 1.96 Å, -1.18 e"]}, "layers_of_cations_from_the_top": {"coordination": [5.5, 5.9, 5.8, 5.8, 5.9, 5.5], "bond_A": [1.925, 1.944, 1.944, 1.944, 1.944, 1.925], "bader_charge_e": [2.32, 2.36, 2.35, 2.35, 2.36, 2.32]}, "spacings_between_them_A": [2.326, 2.216, 2.353, 2.216, 2.326], "their_changes_from_the_crystal's_percent": [-1.6, -0.1, -0.5, -0.2, -1.6], "each_face's_anions_and_any_foreign_ones_inside": {"top": ["2 O on 2 cations at 1.89 Å, -1.17 e", "2 O on 3 cations at 1.93 Å, -1.16 e", "2 OH2 on 0 cations, -0.00 e", "2 OH2 on 1 cation at 2.11 Å, +0.02 e"], "bottom": ["2 O on 2 cations at 1.89 Å, -1.17 e", "2 O on 3 cations at 1.93 Å, -1.16 e", "2 OH2 on 0 cations, -0.00 e", "2 OH2 on 1 cation at 2.11 Å, +0.02 e"]}, "cell_A": [[5.123, 0.0, 0.0], [0.0, 5.441, 0.0], [0.0, 0.0, 33.2]], "fractional_positions": {"H": "0.0753 0.7087 0.7888; 0.5753 0.7902 0.7888; 0.9123 0.7617 0.7515; 0.4123 0.7374 0.7515; 0.4580 0.0816 0.7411; 0.9580 0.4175 0.7411; 0.5068 0.3152 0.7111; 0.0068 0.1840 0.7111; 0.4912 0.6846 0.2889; 0.9912 0.8151 0.2889; 0.5379 0.9181 0.2588; 0.0378 0.5816 0.2588; 0.0811 0.2370 0.2484; 0.5812 0.2624 0.2484; 0.4167 0.2093 0.2113; 0.9169 0.2896 0.2112", "O": "0.4080 0.8338 0.7767; 0.9080 0.6651 0.7767; 0.4963 0.1350 0.7135; 0.9963 0.3642 0.7134; 0.9532 0.8638 0.7024; 0.4533 0.6354 0.7024; 0.3089 0.8504 0.6388; 0.8090 0.6490 0.6388; 0.6796 0.1499 0.6358; 0.1796 0.3496 0.6358; 0.0363 0.1104 0.5741; 0.5363 0.3892 0.5741; 0.5355 0.8905 0.5634; 0.0355 0.6091 0.5634; 0.1841 0.8510 0.5026; 0.6841 0.6488 0.5026; 0.8155 0.1488 0.4974; 0.3155 0.3510 0.4974; 0.9642 0.3906 0.4366; 0.4642 0.1092 0.4366; 0.4634 0.6105 0.4259; 0.9634 0.8893 0.4259; 0.8200 0.6500 0.3642; 0.3200 0.8497 0.3642; 0.6906 0.1492 0.3612; 0.1906 0.3506 0.3612; 0.0463 0.1356 0.2976; 0.5464 0.3641 0.2976; 0.5043 0.8646 0.2866; 0.0043 0.6351 0.2866; 0.5843 0.1657 0.2232; 0.0844 0.3334 0.2232", "Ti": "0.1503 0.6223 0.6722; 0.6503 0.8770 0.6722; 0.3658 0.1071 0.6022; 0.8658 0.3924 0.6022; 0.3600 0.5997 0.5354; 0.8600 0.9000 0.5354; 0.6397 0.4001 0.4646; 0.1397 0.0998 0.4646; 0.1339 0.6073 0.3978; 0.6340 0.8926 0.3978; 0.3492 0.1225 0.3277; 0.8492 0.3772 0.3277"}}, "notes_on_the_results": {"doubts": ["Some of its molecules are on no cation, and can turn at little cost, so its levels and the vacuum's step are those of just one of many nearly tied arrangements."]}, "run_times": ["a crystal's r²SCAN+rVV10 relaxation in VASP, with steps from PET-MAD (24 atoms): 976 s on 16 vCPUs (Intel Xeon).", "a search of the faces with the learned potential PET-MAD, 7 runs (36 to 60 atoms): 219 to 1,125 s each on 16 vCPUs (AMD EPYC, Intel Xeon).", "a film's r²SCAN+rVV10 relaxation in VASP, with steps from PET-MAD, 9 runs (36 to 60 atoms): 566 to 2,258 s each on 16 vCPUs (AMD EPYC, Intel Xeon).", "relaxations with the learned potential PET-MAD, 3 runs (36 to 60 atoms): 31 to 37 s each on 8 vCPUs (AMD EPYC, Intel Xeon).", "a film's single points in VASP, in r²SCAN+rVV10, r²SCAN, PBEsol and the LDA, with Bader's charges by critic2, 2 runs (36 to 60 atoms): 564 to 1,437 s each on 16 vCPUs (AMD EPYC, Intel Xeon).", "a film's one-shot HSE06 single point in VASP, after one in r²SCAN+rVV10, 2 runs (36 to 60 atoms): 364 to 990 s each on 16 vCPUs (AMD EPYC).", "a film's HSE06 single point in VASP, after one in r²SCAN+rVV10, 2 runs (36 to 60 atoms): 2,184 to 6,211 s each on 32 vCPUs (AMD EPYC).", "a crystal's single points in VASP, in r²SCAN+rVV10, r²SCAN, PBEsol and the LDA, with Bader's charges by critic2, 2 runs (6 to 24 atoms): 170 to 459 s each on 8 vCPUs (AMD EPYC).", "a crystal's one-shot HSE06 single point in VASP, after one in r²SCAN+rVV10, 2 runs (24 atoms): 167 to 318 s each on 16 vCPUs (AMD EPYC).", "a crystal's HSE06 single point in VASP, after one in r²SCAN+rVV10, 3 runs (6 to 24 atoms): 2,179 to 6,388 s each on 32 vCPUs (AMD EPYC).", "a crystal's single points in VASP, in r²SCAN+rVV10, r²SCAN, PBEsol and the LDA, with Bader's charges by critic2 (24 atoms): 640 s on 16 vCPUs (AMD EPYC).", "a crystal's r²SCAN+rVV10 relaxation in VASP, with steps from PET-MAD (6 atoms): 218 s on 8 vCPUs (AMD EPYC).", "a crystal's one-shot HSE06 single point in VASP, after one in r²SCAN+rVV10 (6 atoms): 351 s on 8 vCPUs (AMD EPYC).", "a molecule's r²SCAN+rVV10 relaxation in VASP, and its single points in the other functionals (3 atoms): 457 s on 16 vCPUs (AMD EPYC)."]}